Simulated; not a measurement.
{"formula": "Zr5Fe4Cu", "space_group": "P4/mmm", "property": "plasma frequency and Fermi velocity", "method": {"name": "r²SCAN", "program": "The DFT code and BoltzTraP2 26.3.1", "known_error": "In our tests on 28 metals, its plasma frequencies missed the measured ones by 13% in the median and were mostly too high, most of all in the magnets Fe and FeSn, at 1.7 and 2.6 times the measured."}, "notes": ["BoltzTraP2 interpolated the bands from 2958 irreducible k-points. The sums over the Fermi surface are at 300 K, without spin–orbit coupling. The plasma frequency is Drude's, unscreened. All electrons are taken to have one mean free path λ, which isn't calculated. Correlations that make electrons heavier are left out.", "These are the figures of the magnetic order that is given, and can change much with that order.", "The remaining notes are on the crystal's structure and ground state.", "r²SCAN puts the magnetic metals Cr, Fe and Co too low in energy beside many of their compounds, so one that has been made can seem unstable, most of all where that element is among its competing phases.", "r²SCAN can give a metal moments that are too large, or that the real one lacks, and can choose the wrong order."], "structure": {"cell": {"a": 3.223, "c": 16.144}, "sites": [["Zr", "1a", 0, 0, 0], ["Zr", "2g", 0, 0, 0.1989], ["Zr", "2g", 0, 0, 0.3947], ["Fe", "2h", 0.5, 0.5, 0.0991], ["Fe", "2h", 0.5, 0.5, 0.3006], ["Cu", "1d", 0.5, 0.5, 0.5]], "relaxed_in": "r²SCAN", "starting_structure": "a calculated one from the Alexandria database"}, "values": {"plasma_frequency_eV": 3.56, "rms_fermi_velocity_1e5_m_per_s": 3.32, "resistivity_times_mean_free_path_1e-16_ohm_m2": 14.5, "lowest_plasma_frequency_eV": 2.17, "highest_plasma_frequency_eV": 4.09, "resistivity_times_mean_free_path_along_best_axis_1e-16_ohm_m2": 10.8, "resistivity_times_mean_free_path_along_worst_axis_1e-16_ohm_m2": 45.8}, "ground_state": {"method": "r²SCAN", "program": "dft", "energy_above_hull_meV_per_atom": 105, "magnetic_order": "antiferromagnetic"}, "notes_on_the_results": {"notes": ["The plasma frequency is 4.09 eV in the ab plane and 2.17 along c, with a root mean square of 3.56. On their own k-mesh, these sums have 0.74 states per eV and atom at the Fermi level.", "The resistivity times λ is 10.8 × 10⁻¹⁶ Ω m² in the ab plane and 45.8 along c, with a harmonic mean of 14.5."]}, "run_times": {"this_property": ["r²SCAN single point with band energies, 29 runs (20 atoms, 256 k-points, spin-polarised): from 47 s (bands at 100 k-points) to 2.0 min (bands at 160 k-points) on 16 vCPUs (AMD EPYC), summing to 46 min.", "BoltzTraP2, band interpolation and Boltzmann transport, 6 runs (20 atoms, 38 bands): from 4 s (100 irreducible k-points) to 1.7 min (2,958 irreducible k-points) on 4 vCPUs (AMD EPYC), summing to 2.5 min.", "Together these used 12 vCPU-hours."]}}